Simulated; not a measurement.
{"material": "ZrO2 with Y on 6.25% of the cation sites and Ta on 6.25% of the cation sites, as a (001) film at +2% biaxial strain", "series": ["Fluorite oxides with 2 Y on cation sites and 2 Ta on cation sites, in a cell of 32 formula units, as a (001) film at +2% strain: the host changes", "ZrO2 with 2 Y on cation sites and 2 Ta on cation sites, in a cell of 32 formula units, as a (001) film: the strain changes", "ZrO2 with 2 X on cation sites and 2 Ta on cation sites, in a cell of 32 formula units, as a (001) film at +2% strain: the element X changes"], "method": "Plane-wave PAW DFT in our DFT code, with static nuclei, in a neutral periodic cell of 32 formula units, Zr28Y2Ta2O64. Structures were searched with the learned potential PET-MAD, which also proposed the steps, and relaxed on r²SCAN+rVV10's forces at the k-point (¼, ¼, ¼). Values in r²SCAN, PBEsol and LDA are each relaxed again in that functional, on its own lattice, and HSE06's are single points on the r²SCAN+rVV10 structures. Energies, gaps and charges are taken on four k-points that include Γ, after a search for lower electronic states, which also tries spin in the main method, and in the others if the gap is narrow. A gap is between the last filled and the first empty level there, a defect's included. The smooth cutoff is centred at 570 eV, or 510 eV in HSE06. The film is a bulk cell with no surfaces, whose plane is held at this strain from the same composition's stress-free polar phase (positive is tensile). It can stretch and shear out of that plane. The polar phase's long axis is a, its polar and spacer layers alternate along b, and its polar axis is c. Space groups are those of the pure oxides. The starting state was tested for a plateau by relaxing its atoms further, towards 0.001 eV/Å, and then its cell if they moved, and any fall of over 0.5 meV per formula unit was kept. The reversed states and any minimum on a route weren't tested so. The cations are in one fixed quasi-random arrangement. Coordinations are Hoppe's effective ones, with their weighted bond lengths. The dopants' and vacancies' sites aren't searched again in the reversed state, so it can differ in energy. Uniform reversal is a climbing elastic band on which the rows of anions along c are held in step, as is the ions' net shift along a and b. The atoms are otherwise free. A barrier is its top over the starting state. That top wasn't tested for a second unstable direction, so a lower way may lie beside it. The polarisation is half the charge that a reversal moves along c, by Berry phases. Those phases, and the images' and the reversed state's energies, are at (¼, ¼, ¼). The steepest slope is the field along c at which the band's own path would run downhill throughout. Nothing is relaxed in a field, so it only estimates the intrinsic coercive field. Real films switch by nuclei and moving walls, at lower fields. The free path holds no atoms, and its barrier depends on the cell's size. It was searched with PET-MAD, on which its way between the saddles rests. The other methods have only the saddle that is highest in the main one.", "known_errors": ["The checks against measurements give mean differences, for r²SCAN+rVV10 unless another method is named. Our marks were set beforehand. A value's is in brackets, and changes between compositions or stresses have to be within 50% of their size, with 80% going the right way.", "The polarisation by the tetragonal route, against spontaneous ones inferred from Y-doped HfO2 films: 12% off on 3 values (mark 20%). This met our marks.", "That polarisation, against √3 times the remanent one of (111) HfO2 films with Ce, Y or Zr: 2.1 times as large on 5 values (mark 20%); the changes are 46% off; 2 of 2 go the right way. This missed our marks. A remanent value counts only the part of a film that is polar and switches.", "The steepest slope of a uniform reversal's energy against its polarisation, on the route where it's least, against the coercive fields along c of (111) HfO2 films with Ce, Y or Zr: 7.7 times as large on 5 values (mark 50%). This missed our marks. Films switch by nuclei and moving walls.", "Barriers have no measured values. Other dopants weren't checked, nor the effects of vacancies or strain.", "VASP's r²SCAN+rVV10 differs by 4% on 22 barriers (of 74 meV per formula unit on average).", "In undoped crystals, on 24 barriers (of 106 meV per formula unit on average), the differences from the RPA are 5% for r²SCAN+rVV10, 7% for r²SCAN, 5% for PBEsol, 9% for LDA and 12% for HSE06.", "The free path is searched twice, the second time harder, and the lower sound one is kept. ", "Our DFT code warns that the Berry phases' mesh is coarse, but 2×2×4 k-points changed 15 polarisations by 0.3% at most.", "Another quasi-random arrangement of the dopants changed 48 uniform barriers by 11% on average, and 37 meV per formula unit at most."], "doubts": ["Some of these results are doubtful; see the notes after them."], "starting_state": {"r²SCAN+rVV10": {"a_b_c_A": [5.379, 5.17, 5.034], "angles_deg": [89.8, 90.0, 90.0], "volume_per_cation_site_A3": 35.0, "by_element": {"Y": {"coordination": 6.7, "bond_A": 2.282, "bader_charge_e": 2.26}, "Zr": {"coordination": 6.5, "bond_A": 2.155, "bader_charge_e": 2.69}, "Ta": {"coordination": 6.1, "bond_A": 2.039, "bader_charge_e": 3.03}, "O": {"coordination": 3.3, "bond_A": 2.151, "bader_charge_e": -1.34}}, "mean_anion_shifts_from_fluorite_A": {"tetragonal_along_a": 0.382, "polar_along_c": 0.257, "antipolar_along_c": 0.258}, "mean_stress_in_the_plane_GPa": 7.7}, "gap_eV": {"r²SCAN+rVV10": 4.17, "HSE06": 5.29}}, "uniform_reversal": {"by the tetragonal structure": {"motion": "The threefold oxygens go back through their fluorite sites, and the same layers end polar.", "barrier_meV_per_formula_unit": {"r²SCAN+rVV10": 27.2, "HSE06": 26.7}, "polarisation_uC_per_cm2": {"r²SCAN+rVV10": 44.3, "r²SCAN": 40.4, "PBEsol": 45.4, "LDA": 49.5}, "reversed_state's_energy_meV_per_formula_unit": {"r²SCAN+rVV10": -3.9, "r²SCAN": -4.2, "PBEsol": -3.6, "LDA": -3.6}, "no_field": "In r²SCAN+rVV10, r²SCAN, PBEsol and LDA the band takes another way, or is too irregular for one.", "r²SCAN+rVV10": {"tetragonal_minimum": "none, so the band may pass by other structures", "note": "A structure on the way lies below both polar states, so they're only metastable against it.", "anions'_mean_travel_against_the_cations_A": 0.513, "effective_charge_of_an_anion_over_that_travel_e": -1.89, "images": {"charge_switched_uC_per_cm2": [0.0, 4.5, 10.0, 15.8, 20.7, 27.0, 32.6, 38.1, 41.2, 44.0, 45.0, 45.2, 44.7, 44.2, 44.0, 43.6, 52.3, 52.1, 65.4, 74.7, 82.1, 88.6], "energy_meV_per_formula_unit": [0.0, 4.0, 11.1, 16.7, 16.9, 10.2, -3.8, -25.6, -51.2, -34.9, -9.6, 10.8, 21.1, 23.6, 24.6, 25.5, 27.1, 26.4, 23.7, 12.4, 1.0, -3.9], "largest_force_left_eV_per_A": 0.08}}, "top": {"r²SCAN+rVV10": {"a_b_c_A": [5.379, 5.17, 5.048], "angles_deg": [90.1, 90.1, 90.0], "volume_per_cation_site_A3": 35.09, "by_element": {"Y": {"coordination": 7.1, "bond_A": 2.308, "bader_charge_e": 2.27}, "Zr": {"coordination": 5.9, "bond_A": 2.133, "bader_charge_e": 2.69}, "Ta": {"coordination": 4.9, "bond_A": 1.966, "bader_charge_e": 3.01}, "O": {"coordination": 2.9, "bond_A": 2.125, "bader_charge_e": -1.34}}, "mean_anion_shifts_from_fluorite_A": {"tetragonal_along_a": 0.34, "polar_along_c": -0.043, "antipolar_along_c": -0.072}, "mean_stress_in_the_plane_GPa": 6.5}, "gap_eV": {"r²SCAN+rVV10": 4.43, "HSE06": 5.55}}}, "with the layers changing roles": {"motion": "The spacer layers turn polar as the polar ones turn into spacers. Halfway is the Pbcn structure, or the tetragonal one where the antipolar shift vanishes.", "barrier_meV_per_formula_unit": {"r²SCAN+rVV10": 13.4, "r²SCAN": 5.5, "PBEsol": 12.2, "LDA": 23.6, "HSE06": 1.7}, "HSE06_along_the_band": {"about": "The r²SCAN+rVV10 top is image 3, where the start is 0. HSE06 was run on each inner image whose r²SCAN+rVV10 energy over the start is positive and exceeds 80% of HSE06's at that top, and its highest counts as its top. Its own path wasn't relaxed.", "energy_by_image_meV_per_formula_unit": {"1": -0.2, "2": 1.7, "3": 0.3, "4": -4.2, "6": -16.5, "19": -12.5, "20": -2.3, "21": 1.2, "22": -1.2}}, "polarisation_uC_per_cm2": {"r²SCAN+rVV10": 44.6, "r²SCAN": 41.1, "PBEsol": 45.7, "LDA": 49.7}, "steepest_slope_as_a_field_there_and_back_MV_per_cm": {"r²SCAN+rVV10": [20.4, 25.3], "r²SCAN": [22.3, 29.6], "PBEsol": [22.7, 30.8]}, "reversed_state's_energy_meV_per_formula_unit": {"r²SCAN+rVV10": -2.1, "r²SCAN": -2.0, "PBEsol": -2.0, "LDA": -1.9}, "no_field": "In LDA the band takes another way, or is too irregular for one.", "antipolar_shift_near_halfway_A": {"r²SCAN+rVV10": 0.27, "r²SCAN": 0.26, "PBEsol": 0.26, "LDA": 0.26}, "r²SCAN+rVV10": {"note": "A structure on the way lies below both polar states, so they're only metastable against it.", "anions'_mean_travel_against_the_cations_A": 0.516, "effective_charge_of_an_anion_over_that_travel_e": -1.89, "images": {"charge_switched_uC_per_cm2": [0.0, 3.7, 7.7, 11.6, 15.7, 20.2, 25.7, 30.3, 34.6, 38.6, 41.7, 42.8, 43.9, 46.0, 49.9, 54.6, 59.9, 64.9, 68.4, 71.3, 75.1, 79.9, 84.9, 89.1], "energy_meV_per_formula_unit": [0.0, 4.1, 10.7, 13.5, 11.7, 9.5, 6.5, -1.2, -15.8, -34.2, -49.7, -57.2, -54.4, -44.1, -29.3, -17.1, -12.6, -13.6, 0.8, 8.8, 8.8, 2.3, -2.1], "largest_force_left_eV_per_A": 0.08}}, "top": {"r²SCAN+rVV10": {"a_b_c_A": [5.379, 5.17, 5.075], "angles_deg": [89.9, 92.4, 90.0], "volume_per_cation_site_A3": 35.25, "by_element": {"Y": {"coordination": 6.8, "bond_A": 2.276, "bader_charge_e": 2.26}, "Zr": {"coordination": 6.3, "bond_A": 2.136, "bader_charge_e": 2.69}, "Ta": {"coordination": 5.6, "bond_A": 2.0, "bader_charge_e": 3.02}, "O": {"coordination": 3.1, "bond_A": 2.132, "bader_charge_e": -1.34}}, "mean_anion_shifts_from_fluorite_A": {"tetragonal_along_a": 0.403, "polar_along_c": 0.193, "antipolar_along_c": 0.255}, "mean_stress_in_the_plane_GPa": 4.5}, "gap_eV": {"r²SCAN+rVV10": 4.28, "HSE06": 5.41}}}, "across the cation planes": {"motion": "The threefold oxygens go on through a plane of cations, by the Pbcm structure. That moves charge the opposite way to the other two routes.", "barrier_meV_per_formula_unit": {"r²SCAN+rVV10": 137.3, "r²SCAN": 157.0, "PBEsol": 140.6, "LDA": 127.4, "HSE06": 180.0}, "polarisation_uC_per_cm2": {"r²SCAN+rVV10": 70.8, "r²SCAN": 73.7, "PBEsol": 70.2, "LDA": 67.9}, "steepest_slope_as_a_field_there_and_back_MV_per_cm": {"r²SCAN+rVV10": [13.6, 13.7], "r²SCAN": [14.9, 14.9], "PBEsol": [14.2, 14.4], "LDA": [13.6, 13.8]}, "reversed_state's_energy_meV_per_formula_unit": {"r²SCAN+rVV10": -0.4, "r²SCAN": -0.4, "PBEsol": -0.5, "LDA": -0.5}, "r²SCAN+rVV10": {"anions'_mean_travel_against_the_cations_A": 0.744, "effective_charge_of_an_anion_over_that_travel_e": -2.08, "images": {"charge_switched_uC_per_cm2": [0.0, 8.6, 19.6, 34.3, 51.7, 70.6, 90.2, 107.6, 121.9, 132.7, 141.5], "energy_meV_per_formula_unit": [0.0, 7.8, 34.0, 77.4, 119.8, 137.1, 118.7, 76.0, 33.7, 7.8, -0.4], "largest_force_left_eV_per_A": 0.03}}, "top": {"r²SCAN+rVV10": {"a_b_c_A": [5.379, 5.17, 4.866], "angles_deg": [90.2, 89.9, 90.0], "volume_per_cation_site_A3": 33.83, "by_element": {"Y": {"coordination": 6.9, "bond_A": 2.304, "bader_charge_e": 2.25}, "Zr": {"coordination": 6.4, "bond_A": 2.162, "bader_charge_e": 2.68}, "Ta": {"coordination": 5.8, "bond_A": 2.016, "bader_charge_e": 3.01}, "O": {"coordination": 3.1, "bond_A": 2.145, "bader_charge_e": -1.34}}, "mean_anion_shifts_from_fluorite_A": {"tetragonal_along_a": 0.371, "polar_along_c": 0.607, "antipolar_along_c": 0.607}, "mean_stress_in_the_plane_GPa": 9.4}, "gap_eV": {"r²SCAN+rVV10": 3.85, "HSE06": 4.96}}}}, "easiest_uniform_route": {"r²SCAN+rVV10": "with the layers changing roles", "HSE06": "with the layers changing roles"}, "lowest_free_path_found": {"search": "PET-MAD relaxed 14 paths, towards 3 reversed states. The one that was kept, by its r²SCAN+rVV10 top, began as the route with the layers changing roles, taken as a moving front. It has 2 high summits in PET-MAD, of which r²SCAN+rVV10 refined 1.", "barrier_meV_per_formula_unit": {"r²SCAN+rVV10": 12.1, "r²SCAN": 3.6, "PBEsol": 10.8, "LDA": 21.8}, "note": "Its rows of oxygen are in step at its top, as at a saddle of uniform reversal, though a single atom can lead the motion there.", "PET-MAD": {"deepest_well_on_the_way_under_both_polar_states_meV_per_formula_unit": 56}, "r²SCAN+rVV10": {"barrier_eV_per_cell": 0.39, "rows_of_oxygen_at_the_top": {"under a fifth of the way": 14, "on their way": 2, "over four fifths of the way": 0}}, "top": {"r²SCAN+rVV10": {"a_b_c_A": [5.379, 5.17, 5.079], "angles_deg": [89.8, 92.7, 90.0], "volume_per_cation_site_A3": 35.27, "by_element": {"Y": {"coordination": 6.8, "bond_A": 2.277, "bader_charge_e": 2.26}, "Zr": {"coordination": 6.3, "bond_A": 2.135, "bader_charge_e": 2.69}, "Ta": {"coordination": 5.6, "bond_A": 1.996, "bader_charge_e": 3.02}, "O": {"coordination": 3.1, "bond_A": 2.132, "bader_charge_e": -1.34}}, "mean_anion_shifts_from_fluorite_A": {"tetragonal_along_a": 0.404, "polar_along_c": 0.187, "antipolar_along_c": 0.255}, "mean_stress_in_the_plane_GPa": 4.3}, "gap_eV": {"r²SCAN+rVV10": 4.31, "HSE06": 5.44}}}, "changes": {"from": "ZrO2 with Y on 6.25% of the cation sites and Ta on 6.25% of the cation sites, as a (001) film at 0% biaxial strain", "the barrier to uniform reversal by the tetragonal structure, in meV per formula unit": {"methods_agree_on_the_sign": "yes among these, but there is no value in r²SCAN, PBEsol and LDA", "note": "In the other case the band may not take the lowest way."}, "the barrier to uniform reversal with the layers changing roles, in meV per formula unit": "Not compared, as the two cases' bands pass by different structures halfway.", "the barrier to uniform reversal across the cation planes, in meV per formula unit": {"r²SCAN+rVV10": 7.9, "r²SCAN": 14.7, "PBEsol": 6.2, "LDA": -3.6, "HSE06": 16.6, "methods_agree_on_the_sign": "no"}, "the barrier on the lowest free path found, in meV per formula unit": {"r²SCAN+rVV10": -20.2, "r²SCAN": -27.5, "PBEsol": -21.7, "LDA": -7.7, "methods_agree_on_the_sign": "yes", "note": "The two paths lead to different reversed states, by different routes, which the methods can rank differently."}, "the polarisation that reverses by the tetragonal structure, in μC/cm²": {"r²SCAN+rVV10": -8.5, "r²SCAN": -10.3, "PBEsol": -8.2, "LDA": -6.2, "methods_agree_on_the_sign": "yes"}, "the polarisation that reverses across the cation planes, in μC/cm²": {"r²SCAN+rVV10": 3.9, "r²SCAN": 5.3, "PBEsol": 3.5, "LDA": 1.4, "methods_agree_on_the_sign": "yes"}}, "r²SCAN+rVV10_structure_at_the_top_with_the_layers_changing_roles": {"cell_A": [[10.758, 0.0, 0.0], [0.0, 10.34, 0.0], [-0.432, 0.023, 10.141]], "fractional_positions": {"Y": "0.0108 0.0104 0.9971; 0.5094 0.5036 0.4972", "Zr": "0.0211 0.0120 0.5072; 0.9817 0.2419 0.2519; 0.9878 0.2583 0.7645; 0.0187 0.5144 0.0039; 0.0086 0.5088 0.4984; 0.9849 0.7612 0.2684; 0.9794 0.7432 0.7505; 0.2316 0.0083 0.2482; 0.2385 0.9921 0.7624; 0.2601 0.2408 0.9943; 0.2726 0.2318 0.5017; 0.2326 0.5073 0.7518; 0.2742 0.7396 0.0061; 0.2604 0.7395 0.4965; 0.5122 0.0127 0.9969; 0.5199 0.0085 0.5027; 0.4858 0.2424 0.2523; 0.4834 0.2559 0.7632; 0.5201 0.5136 0.0055; 0.4918 0.7613 0.2638; 0.7336 0.0124 0.2487; 0.7409 0.9904 0.7690; 0.7616 0.2445 0.9979; 0.7710 0.2347 0.5083; 0.7353 0.4927 0.2642; 0.7326 0.5064 0.7495; 0.7727 0.7404 0.0062; 0.7588 0.7391 0.4962", "Ta": "0.2267 0.4906 0.2642; 0.4814 0.7422 0.7502", "O": "0.1391 0.1506 0.1281; 0.1130 0.1412 0.3766; 0.1675 0.1157 0.6192; 0.1195 0.1460 0.8679; 0.0654 0.4100 0.1837; 0.1761 0.4013 0.4229; 0.0688 0.4052 0.6678; 0.1715 0.4029 0.9165; 0.1759 0.6130 0.1245; 0.1068 0.6329 0.3708; 0.1392 0.6376 0.6224; 0.1095 0.6439 0.8778; 0.0723 0.9036 0.1789; 0.1724 0.8962 0.4188; 0.0675 0.9010 0.6789; 0.1826 0.8986 0.9278; 0.3858 0.1192 0.1222; 0.3636 0.0947 0.3763; 0.4153 0.1259 0.6215; 0.3615 0.1112 0.8732; 0.3116 0.3616 0.1727; 0.4186 0.3319 0.4136; 0.3180 0.3516 0.6708; 0.4224 0.3492 0.9306; 0.4255 0.6405 0.1190; 0.3462 0.6051 0.3649; 0.3896 0.6194 0.6336; 0.3620 0.6099 0.8772; 0.3217 0.8540 0.1722; 0.4253 0.8396 0.4331; 0.3201 0.8416 0.6712; 0.4280 0.8483 0.9058; 0.6353 0.1442 0.1225; 0.6116 0.1380 0.3748; 0.6668 0.1088 0.6202; 0.6085 0.1387 0.8724; 0.5633 0.4038 0.1775; 0.6787 0.3920 0.4251; 0.5738 0.3983 0.6790; 0.6736 0.4057 0.9212; 0.6708 0.6159 0.1154; 0.6147 0.6405 0.3674; 0.6374 0.6442 0.6286; 0.6030 0.6511 0.8717; 0.5668 0.9117 0.1701; 0.6684 0.8972 0.4141; 0.5625 0.8898 0.6815; 0.6745 0.9070 0.9368; 0.8795 0.1155 0.1298; 0.8628 0.1070 0.3790; 0.9186 0.1302 0.6238; 0.8554 0.1213 0.8691; 0.8195 0.3493 0.1688; 0.9254 0.3485 0.4181; 0.8192 0.3494 0.6757; 0.9275 0.3491 0.9329; 0.9231 0.6393 0.1191; 0.8598 0.6112 0.3731; 0.8866 0.6088 0.6239; 0.8591 0.6047 0.8778; 0.8170 0.8503 0.1792; 0.9239 0.8472 0.4362; 0.8133 0.8445 0.6669; 0.9100 0.8486 0.9046"}}, "notes_on_the_results": {"doubts": ["A force of 0.08 eV/Å is left in the top of the route by the tetragonal structure.", "In r²SCAN+rVV10 the band by the tetragonal structure passes through a structure 47 meV per formula unit below both polar states. The barrier that is given counts from the start, and the climb out of that structure is larger.", "In r²SCAN the band by the tetragonal structure falls into another phase, and has its top between two forms of that, so its top (13.1 meV per formula unit) isn't counted as this route's barrier.", "In PBEsol the band by the tetragonal structure settled on another way than in r²SCAN+rVV10, so its top (30.1 meV per formula unit) isn't counted as this route's barrier.", "In LDA the band by the tetragonal structure falls into another phase, and has its top between two forms of that, so its top (28.9 meV per formula unit) isn't counted as this route's barrier.", "In r²SCAN+rVV10 the band by the tetragonal structure turns sharply at its highest image, which thus wasn't climbing when the band ended. So that barrier is only that image's height, and may be no saddle's.", "In r²SCAN+rVV10 the band with the layers changing roles passes through a structure 55 meV per formula unit below both polar states. The barrier that is given counts from the start, and the climb out of that structure is larger.", "In PET-MAD the free path passes through a structure 56 meV per formula unit below both polar states. The barrier that is given counts from the start, and the climb out of that structure is larger.", "The structure found as the free path's top lies no higher than an end of its path in HSE06 (-1.8 meV per formula unit), so it's no top there, and isn't given as a barrier."]}, "run_times": ["tighter r²SCAN+rVV10 relaxations of the phases in our DFT code, 5 runs (96 atoms): 66 to 257 s each on 8 vCPUs (Intel Xeon).", "one route's r²SCAN+rVV10 relaxations and elastic bands in our DFT code, with starts and steps from PET-MAD, 3 runs (96 atoms): 1,060 to 3,577 s each on 8 vCPUs (AMD EPYC, Intel Xeon).", "a search for paths with PET-MAD, and its r²SCAN+rVV10 saddles in our DFT code, 2 runs (96 atoms): 1,510 to 3,123 s each on 16 vCPUs (Intel Xeon).", "r²SCAN+rVV10 single points in our DFT code, with a search for lower electronic states and Bader charges (96 atoms): 2,386 s on 8 vCPUs (Intel Xeon).", "the phases, bands and saddle relaxed again in r²SCAN, in our DFT code, with steps from PET-MAD (96 atoms): 5,309 s on 8 vCPUs (Intel Xeon).", "tighter r²SCAN relaxations of the phases in our DFT code (96 atoms): 216 s on 8 vCPUs (AMD EPYC).", "r²SCAN single points in our DFT code, with a search for lower electronic states (96 atoms): 597 s on 8 vCPUs (AMD EPYC 9755).", "the phases, bands and saddle relaxed again in PBEsol, in our DFT code, with steps from PET-MAD (96 atoms): 3,342 s on 8 vCPUs (AMD EPYC).", "tighter PBEsol relaxations of the phases in our DFT code (96 atoms): 232 s on 8 vCPUs (Intel Xeon).", "PBEsol single points in our DFT code, with a search for lower electronic states (96 atoms): 146 s on 8 vCPUs (AMD EPYC).", "the phases, bands and saddle relaxed again in LDA, in our DFT code, with steps from PET-MAD (96 atoms): 4,452 s on 8 vCPUs (Intel Xeon).", "tighter LDA relaxations of the phases in our DFT code (96 atoms): 159 s on 8 vCPUs (AMD EPYC).", "LDA single points in our DFT code, with a search for lower electronic states (96 atoms): 161 s on 8 vCPUs (AMD EPYC).", "HSE06 single points in our DFT code, with a search for lower electronic states, 2 runs (96 atoms): 61 to 75 s each on one H100.", "r²SCAN+rVV10 single points in our DFT code, with a search for lower electronic states and Berry phases (96 atoms): 2,493 s on 8 vCPUs (AMD EPYC).", "r²SCAN single points in our DFT code, with a search for lower electronic states and Berry phases (96 atoms): 2,469 s on 8 vCPUs (AMD EPYC).", "PBEsol single points in our DFT code, with a search for lower electronic states and Berry phases (96 atoms): 844 s on 8 vCPUs (AMD EPYC 9755).", "LDA single points in our DFT code, with a search for lower electronic states and Berry phases (96 atoms): 770 s on 8 vCPUs (AMD EPYC)."]}